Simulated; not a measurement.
{"formula": "MnRuIr6", "space_group": "P-6m2", "property": "plasma frequency and Fermi velocity", "method": {"name": "r²SCAN", "program": "The DFT code and BoltzTraP2 26.3.1", "known_error": "In our tests on 28 metals, its plasma frequencies missed the measured ones by 13% in the median and were mostly too high, most of all in the magnets Fe and FeSn, at 1.7 and 2.6 times the measured."}, "notes": ["BoltzTraP2 interpolated the bands from 2796 irreducible k-points. The sums over the Fermi surface are at 300 K, without spin–orbit coupling, averaged over magnetic domains. The plasma frequency is Drude's, unscreened. All electrons are taken to have one mean free path λ, which isn't calculated. Correlations that make electrons heavier are left out.", "These are the figures of the magnetic order that is given, and can change much with that order.", "The remaining notes are on the crystal's structure and ground state.", "r²SCAN can give a metal moments that are too large, or that the real one lacks, and can choose the wrong order."], "caution": "The crystal's structure or ground state is in some doubt; see the notes after the results.", "structure": {"cell": {"a": 5.45, "c": 4.354}, "sites": [["Mn", "1a", 0, 0, 0], ["Ru", "1d", "1/3", "2/3", 0.5], ["Ir", "3j", 0.4979, 0.5021, 0], ["Ir", "3k", 0.8332, 0.1668, 0.5]], "relaxed_in": "r²SCAN", "starting_structure": "a calculated one from the Open Quantum Materials Database"}, "values": {"plasma_frequency_eV": 4.53, "rms_fermi_velocity_1e5_m_per_s": 3.69, "resistivity_times_mean_free_path_1e-16_ohm_m2": 10.1, "lowest_plasma_frequency_eV": 4.48, "highest_plasma_frequency_eV": 4.55, "resistivity_times_mean_free_path_along_best_axis_1e-16_ohm_m2": 8.76, "resistivity_times_mean_free_path_along_worst_axis_1e-16_ohm_m2": 10.9}, "ground_state": {"method": "r²SCAN", "program": "dft", "energy_above_hull_meV_per_atom": 19, "magnetic_order": "antiferromagnetic"}, "notes_on_the_results": {"notes": ["The plasma frequency is 4.55 eV in the ab plane and 4.48 along c, with a root mean square of 4.53. On their own k-mesh, these sums have 0.81 states per eV and atom at the Fermi level.", "The resistivity times λ is 10.9 × 10⁻¹⁶ Ω m² in the ab plane and 8.76 along c, with a harmonic mean of 10.1.", "The remaining notes are on the crystal's structure and ground state.", "A non-collinear magnetic order, of which none was calculated, is likely to be lower."]}, "run_times": {"this_property": ["r²SCAN single point with band energies, 19 runs (16 atoms, 392 k-points, spin-polarised): from 26 s (bands at 72 k-points) to 2.0 min (bands at 349 k-points) on 16 vCPUs, summing to 25 min.", "BoltzTraP2, band interpolation and Boltzmann transport, 5 runs (16 atoms, 28 bands): from 10 s (72 irreducible k-points) to 59 s (2,796 irreducible k-points) on 4 vCPUs (Intel Xeon), summing to 1.9 min.", "Together these used 6.9 vCPU-hours."]}}